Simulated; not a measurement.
{"step": "Si–H + H on an anion → bare Si + H₂, in a cell of charge +1", "site": "a dangling bond on Si, backed by three Si", "place": "0.5 Å into the Si from interface 2, the lower (001) face of Si under HfSiO₄", "stack": "HfSiO₄ on Si(001)", "series": ["H that takes the H off one passivated site (at H126, a dangling bond on Si, backed by three Si) in a stack of HfSiO₄ on Si(001), by that H", "the step X–H + H on an anion → bare X + H₂, in a cell of charge +1 (X is the site's own atom), at the dangling bonds in a stack of HfSiO₄ on Si(001)"], "model": "The clean cell has 234 atoms and is 10.9 × 10.9 Å in the plane. It repeats 17 Å of Si and 16 Å of amorphous HfSiO₄, with no vacuum. The cell is a periodic stack of 17 Å of Si(001), at its own r²SCAN lattice in the plane, and 16 Å of amorphous HfSiO₄, of about 5.5 g/cm³. The channel's two faces have 24 Si–O and 4 Si–H bonds, and 2 Si–Si between their own atoms. The film has just enough oxygen to close every shell. The learned potentials NEP89 and PET-MAD melted the film and cooled it over about 160 ps, with restraints that kept the faces' chosen bonds, the layers and a small dipole, and kept it from crystallising. It was chosen from several such quenches for a clean gap and a weak field in the channel, in r²SCAN. r²SCAN made and undid 24 defects in it, to let it settle, and relaxed its atoms and its period. A real interface has many local structures, and this is only one model.", "method": "Plane-wave PAW DFT in our DFT code, with waves that fade out about a cutoff of 510 eV and end at 561, the one k-point (¼, ¼, ¼) and 0.01 eV of Gaussian smearing. A model of springs sketched routes for this step, with its possible partners and the sides from which they meet. A learned potential followed those, and proposed 4 routes. The meta-GGA r²SCAN took a single point at each one's top, and relaxed the ends of each, with all atoms free in a fixed lattice. It ran a climbing-image nudged elastic band of five inner images on 1 of them. The screened hybrid HSE06 then relaxed that route's ends and band again. The values in the double range-separated hybrid HISS are single points on HSE06's structures. A charge's periodic images are removed by this study's own solution of Komsa and Pasquarello's model for layered dielectrics. A band edge is the bulk's in the same functional, lined up by the potential in its layer. Every functional's start, top and end were solved with a search for lower electronic states. This is one step at one site of one model, and another mechanism can be lower. The energies have no vibrations, tunnelling or temperature.", "known_errors": "Against 10 measured activation energies of H₂'s reaction with dangling bonds and of the H's loss, with zero-point terms, HSE06 was 0.35 eV off on average (16% of their size). That missed our marks, but beat predicting no change between like cases. The others' mean misses were: HISS 0.36 eV (17%), r²SCAN 0.39 eV (18%). At the Si and Ge of a channel, its barriers counted from H₂ in the gas were on average 0.33 eV too low (21%), and its energies to free an H atom 0.48 eV too high (18%). Some of the measured barriers count from H₂ dissolved in the oxide, which could move that first error by 0.1 eV (6%) either way. Those are all in Si, SiGe, SiC or SiO₂, and no other material's, passivant's or step's energy was checked. In 162 cases drawn at random, a wider search from another seed found a top over 0.1 eV lower in r²SCAN for 11, by up to 1.05 eV (65% of its barrier). In 124 cases, VASP's r²SCAN barrier on the same structures differed by 0.01 eV on average (0.9%). A site alone was relaxed once from the clean stack's structure, with no search for lower forms. ", "notes": ["In HSE06 and r²SCAN the end's H₂ is stretched, so it is bound to the site and not free.", "In r²SCAN the end lies under 0.03 eV below the top, and so is hardly a minimum.", "In r²SCAN another route's start, with the reactants placed otherwise, lies 0.24 eV under this one's, so the barrier from there is that much higher."], "conventions": "The reaction energy is the end's less the start's. Each is this route's own local minimum, with the reactants or the products side by side, and their lowest form can lie well under it. Atoms keep their numbers in the clean stack, but for added ones and the site's own H, which follow those, and z runs across the layers. Each near atom is given in one periodic image, so a bond may cross the cell's edge. An IAO charge is an atom's charge in our DFT code's intrinsic atomic orbitals. This thin cell's gap is wider than the bulk's, so it can hold a carrier on atoms that it would leave in a thick layer.", "bonds_in_HSE06": {"broken": ["Si8–H235", "O188–H236"], "formed": ["O151–Hf222", "H235–H236"]}, "barrier_eV": {"HSE06": 1.2, "HISS": 1.31, "r²SCAN": 1.08}, "reverse_barrier_eV": {"HSE06": 0.06, "HISS": 0.09, "r²SCAN": 0.03}, "reaction_energy_eV": {"HSE06": 1.14, "HISS": 1.22, "r²SCAN": 1.05}, "eV over the neutral dangling bond alone, H₂ in the gas and a hole at the valence edge of Si": {"start": {"HSE06": -1.34, "HISS": -1.59, "r²SCAN": -0.95}, "top": {"HSE06": -0.14, "HISS": -0.28, "r²SCAN": 0.13}, "end": {"HSE06": -0.2, "HISS": -0.37, "r²SCAN": 0.1}}, "agreement_of_the_functionals": {"spread_of_the_barrier": "0.23 eV, or 19% of HSE06's barrier", "all_give_the_reaction_energy_one_sign": true}, "paths": {"HSE06": {"distance_along_it_angstrom": [0.0, 0.34, 0.67, 1.0, 1.34, 1.74, 2.14], "uncorrected_energy_eV": [0.0, 0.02, 0.16, 0.9, 1.18, 1.14, 1.12], "lengths_angstrom": {"Si8–H235": [1.5, 1.5, 1.51, 1.65, 1.8, 1.91, 1.96], "O151–Hf222": [3.09, 3.08, 3.02, 2.93, 2.85, 2.68, 2.49], "O188–H236": [0.97, 0.98, 1.0, 1.28, 1.69, 2.04, 2.26], "H235–H236": [1.73, 1.63, 1.41, 1.05, 0.83, 0.79, 0.78]}}, "r²SCAN": {"distance_along_it_angstrom": [0.0, 0.15, 0.54, 0.84, 1.15, 1.47, 2.04], "uncorrected_energy_eV": [0.0, 0.0, 0.05, 0.29, 0.94, 1.06, 1.03], "lengths_angstrom": {"Si8–H235": [1.51, 1.51, 1.51, 1.55, 1.69, 1.83, 1.98], "O151–Hf222": [3.05, 3.04, 2.97, 2.86, 2.79, 2.69, 2.45], "O188–H236": [0.98, 0.98, 0.99, 1.05, 1.39, 1.74, 2.19], "H235–H236": [1.73, 1.7, 1.54, 1.28, 0.96, 0.82, 0.78]}}}, "hydrogen's_vibrations_in_r²SCAN": {"moving_atoms_with_all_others_held": ["H235", "H236"], "harmonic_modes_per_cm": {"start": [468, 588, 688, 1047, 2048, 3427], "top": [125, 318, 656, 728, 1097, 3134], "end": [243, 323, 403, 452, 748, 3843]}, "note": "The top's unstable mode needs atoms that are held here, so it isn't among these, and the top's zero-point term keeps a mode too many.", "zero_point_energy_to_add_eV": {"barrier": {"H": -0.137, "D": -0.097}, "reverse_barrier": {"H": 0.003, "D": 0.002}, "reaction_energy": {"H": -0.14, "D": -0.099}}}, "rates": {"about": "Estimates as (kT/h) exp(−barrier/kT), with any zero-point term above, and with no entropy or tunnelling. They are for atoms that already lie as at that end, so the supply of a reactant isn't in them. A barrier under 0.15 eV has none, nor has a path with no top between its ends, or an end that is held or that lies over a dip. The isotope ratio is from the harmonic partition functions of the modes above. An error of 0.1 eV is a factor of 18 at 125 °C, and of 6 at 400 °C.", "forward at 125 °C": {"log10_per_second": {"HSE06": -0.5, "HISS": -1.9, "r²SCAN": 1.0}, "spread_in_decades": 2.9, "rate_over_that_with_D_for_every_moving_H": 2.4}, "forward at 400 °C": {"log10_per_second": {"HSE06": 5.2, "HISS": 4.4, "r²SCAN": 6.1}, "spread_in_decades": 1.7, "rate_over_that_with_D_for_every_moving_H": 1.5}}, "electrons_in_HSE06": {"gap of Si, eV": 1.13, "start": {"iao_charges": {"H235": -0.12, "H236": 0.42, "Si8": 0.07, "O188": -0.76}}, "top": {"iao_charges": {"H235": -0.04, "H236": 0.21, "Si8": 0.19, "O188": -0.85}, "localised orbitals over the valence edge of Si": [{"eV": 1.2, "spin": "both", "filling": 0.0, "largest_shares": {"Si8": 0.2, "H236": 0.05, "H235": 0.05, "Si22": 0.04}}]}, "end": {"iao_charges": {"H235": 0.06, "H236": 0.12, "Si8": 0.19, "O188": -0.86}, "localised orbitals over the valence edge of Si": [{"eV": 1.06, "spin": "both", "filling": 0.0, "largest_shares": {"Si8": 0.23, "H235": 0.04, "H236": 0.04, "Si23": 0.04}}]}}, "ends_in_HSE06": {"start": [{"atom": "H235", "bonds_angstrom": {"Si8": 1.505}}, {"atom": "H236", "bonds_angstrom": {"O188": 0.973}}, {"atom": "Si8", "bonds_angstrom": {"H235": 1.505, "Si15": 2.333, "Si16": 2.334, "Si5": 2.396}, "bond_angles_degrees": [103.4, 107.0, 110.0, 110.7, 111.2, 114.0]}, {"atom": "O188", "bonds_angstrom": {"H236": 0.973, "Si140": 1.692, "Hf145": 2.231}, "bond_angles_degrees": [112.3, 114.7, 132.6]}], "end": [{"atom": "H235", "bonds_angstrom": {"H236": 0.779}}, {"atom": "H236", "bonds_angstrom": {"H235": 0.779}}, {"atom": "Si8", "bonds_angstrom": {"Si15": 2.313, "Si16": 2.319, "Si5": 2.411}, "bond_angles_degrees": [110.5, 117.8, 118.6]}, {"atom": "O188", "bonds_angstrom": {"Si140": 1.61, "Hf145": 1.997}, "bond_angles_degrees": [139.1]}]}, "near_atoms_in_HSE06_angstrom": {"start": {"H236": [-0.18, 0.23, -0.72], "H235": [0.67, -0.23, 0.71], "O188": [-0.72, 0.08, -1.52], "Si8": [0.25, 0.14, 2.11], "O123": [-1.88, 1.68, 0.32], "Si140": [0.0, -0.9, -2.69], "O159": [1.57, -0.91, -2.32], "Si5": [-1.52, 1.74, 1.91], "Hf145": [-2.59, 1.3, -1.51], "O234": [2.0, 1.66, -1.84], "Si211": [2.65, 0.31, -2.44], "O200": [-0.74, -2.33, -2.62], "Si15": [-0.76, -1.67, 3.18], "Si16": [2.04, 1.06, 3.29], "O157": [-0.18, -0.27, -4.17], "O151": [-2.51, 0.45, -3.36], "O160": [-4.25, 0.19, -1.24], "O180": [-2.28, 3.2, -2.21], "Si141": [-1.43, 0.73, -4.5], "Si13": [-0.69, 3.63, 3.17], "O233": [-0.94, 2.24, -4.32], "Si23": [-2.08, -0.37, 4.66], "Si22": [0.68, 2.4, 4.67], "Hf222": [-4.37, 0.9, -5.78]}, "top, those over 0.1 Å from the start": {"H236": [0.0, 0.0, 0.0], "H235": [0.59, -0.12, 0.57], "O188": [-0.84, -0.01, -1.47], "Si8": [0.1, 0.24, 2.26], "O123": [-1.98, 1.73, 0.35], "Si140": [-0.07, -0.88, -2.61], "Si5": [-1.65, 1.84, 1.92], "Hf145": [-2.51, 1.19, -1.54], "O151": [-2.61, 0.49, -3.48]}, "end, those over 0.1 Å from the start": {"H236": [0.21, 0.02, 0.29], "H235": [0.86, -0.26, 0.62], "O188": [-0.97, -0.01, -1.64], "Si8": [0.09, 0.26, 2.35], "O123": [-2.01, 1.7, 0.29], "Si140": [-0.11, -0.9, -2.67], "O159": [1.47, -0.87, -2.3], "Si5": [-1.67, 1.83, 1.85], "Hf145": [-2.56, 1.2, -1.64], "O157": [-0.26, -0.34, -4.21], "O151": [-2.72, 0.54, -3.69], "O160": [-4.3, 0.21, -1.35], "O180": [-2.38, 3.16, -2.21], "Hf222": [-4.22, 0.89, -5.64]}}, "run_times": ["r²SCAN relaxation in our DFT code (234 atoms): 97 s on 16 vCPUs (AMD EPYC).", "r²SCAN single point with a search for lower states in our DFT code, 5 runs (233 to 235 atoms): 160 to 401 s each on 16 vCPUs (AMD EPYC, AMD EPYC 9R45, Intel Xeon 6975P-C).", "sketches of the reaction's routes from a model of springs: 4 s on 2 vCPUs (AMD EPYC).", "searches for saddles and their ends with a learned potential, and not DFT (235 atoms): 20 s on one shared H100.", "r²SCAN single point in our DFT code, 4 runs (235 atoms): 67 to 111 s each on 16 vCPUs (AMD EPYC 9755, Intel Xeon, Intel Xeon 6975P-C).", "r²SCAN relaxation of a reaction's end in our DFT code, 9 runs (233 to 235 atoms): 177 to 481 s each on 16 vCPUs (AMD EPYC 9755, Intel Xeon, Intel Xeon 6975P-C, Intel Xeon Platinum 8488C).", "r²SCAN elastic band in our DFT code (235 atoms): 1,957 s on 16 vCPUs (AMD EPYC 9755).", "HSE06 relaxation in our DFT code (234 atoms): 419 s on 16 vCPUs (AMD EPYC).", "HSE06 single point with a search for lower states in our DFT code (234 atoms): 46 s on one H200.", "HSE06 relaxation of a reaction's end in our DFT code, 3 runs (233 to 235 atoms): 428 to 1,929 s each on 16 vCPUs (AMD EPYC, Intel Xeon, Intel Xeon Platinum 8488C).", "HSE06 elastic band in our DFT code (235 atoms): 3,637 s on 32 vCPUs (Intel Xeon).", "HSE06 single point with a search for lower states in our DFT code, 3 runs (235 atoms): 48 to 49 s each on one H100.", "HSE06 single point with a search for lower states in our DFT code (233 atoms): 1,873 s on 32 vCPUs (AMD EPYC 9755).", "HISS single point with a search for lower states in our DFT code, 4 runs (234 to 235 atoms): 65 to 94 s each on one H100.", "HISS single point with a search for lower states in our DFT code (233 atoms): 1,496 s on 32 vCPUs (Intel Xeon).", "r²SCAN displacements of hydrogen in our DFT code, 3 runs (235 atoms): 636 to 1,173 s each on 16 vCPUs (Intel Xeon)."]}